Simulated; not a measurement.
{"formula": "MnRe2O8", "space_group": "C2/m", "property": "electronic permittivity and Born charges", "method": {"name": "HSE06 perturbation theory, with the ions held, on the structure from r²SCAN+U+rVV10 (U = 1.7 eV on Mn), in its magnetic order", "program": "dft", "known_error": "In our tests of HSE06 on 15 magnetic insulators, beside four in which it gave no value or didn't finish, the electronic permittivity was typically 6% from the measured one, and no crystal's mean error was much over 10%, except in two compounds of Eu, whose values were 20 and 51% too high, but no tested crystal was made of layers or chains."}, "notes": ["The indices and the reflectance, at normal incidence, hold well below the gap and above the vibrations, and the polarisability is by Clausius and Mossotti's relation. A single permittivity is a mean over directions, and the single index and the reflectance follow from the mean electronic permittivity. The principal indices are listed lowest first, and the birefringence is their spread.", "Tensors have x along a and y in the plane of a and b, and a Born tensor is that of the atom at its site's listed position, with a row for each direction of the field. An element's sites are numbered in the structure's order.", "The structure's stability wasn't tested in HSE06.", "The values leave out spin–orbit coupling.", "The remaining notes are on the crystal's structure and ground state.", "In our tests on oxides, the gap in r²SCAN with a U missed measured ones by 0.5 eV on average, and was about as often too wide as too narrow.", "r²SCAN+U+rVV10 can choose the wrong magnetic order, or give one to a crystal that really has none."], "values": {"electronic_permittivity": 3.28, "refractive_index": 1.81, "principal_refractive_indices": [1.749, 1.836, 1.85], "birefringence": 0.1, "reflectance_below_the_gap": 0.083, "electronic_polarisability_Å3_per_formula_unit": 16.5, "electronic_permittivity_tensor": [[3.39, 0, 0.09], [0, 3.37, 0], [0.09, 0, 3.09]], "born_charges_e": [{"site": "Mn", "mean": 3.13, "tensor": [[3.35, 0, 0.43], [0, 3.48, 0], [-0.32, 0, 2.57]]}, {"site": "Re", "mean": 3.84, "tensor": [[3.99, 0, -0.02], [0, 3.89, 0], [0.42, 0, 3.64]]}, {"site": "O1", "mean": -1.38, "tensor": [[-2.72, 0, -0.53], [0, -0.67, 0], [-0.34, 0, -0.75]]}, {"site": "O2", "mean": -1.13, "tensor": [[-0.89, 0, -0.4], [0, -0.42, 0], [-0.6, 0, -2.08]]}, {"site": "O3", "mean": -1.45, "tensor": [[-1.03, -0.7, 0.37], [-0.75, -2.27, 0.93], [0.33, 0.8, -1.05]]}]}, "structure": {"cell": {"a": 9.954, "b": 5.946, "c": 5.4, "beta": 92.5}, "sites": [["Mn", "2a", 0, 0, 0], ["Re", "4i", 0.3304, 0, 0.3092], ["O", "4i", 0.1561, 0, 0.2853], ["O", "4i", 0.3743, 0, 0.6193], ["O", "8j", 0.1123, 0.2569, 0.8289]], "relaxed_in": "r²SCAN+U+rVV10 (U = 1.7 eV on Mn)", "starting_structure": "a calculated one from the Materials Project"}, "ground_state": {"method": "r²SCAN+U+rVV10", "program": "dft", "energy_above_hull_meV_per_atom": 0, "magnetic_order": "antiferromagnetic"}, "notes_on_the_results": {"notes": ["Light that passes straight through the layers has indices of 1.836 and 1.841, which differ by 0.005.", "The remaining notes are on the crystal's structure and ground state.", "The crystal's relaxation began in space group P-3 with 11 atoms in the primitive cell, and didn't keep that symmetry.", "An estimate puts this formula's other structure higher. It rests on a stored DFT result in the DFT code's r²SCAN+U+rVV10."]}, "run_times": {"this_property": ["HSE06 single point (22 atoms, 18 k-points, spin-polarised): 35 s on 16 vCPUs (AMD EPYC).", "HSE06 DFPT permittivity and Born charges with their ground state (22 atoms, 18 k-points, further k-points of its own for the field's response, spin-polarised): 3.4 min on 32 vCPUs (AMD EPYC).", "Together these used 2.0 vCPU-hours."]}}